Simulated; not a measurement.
{"molecule": "In(NH2)2", "what": "The cross section and rate for the ionisation of diamidoindium by electrons, with its polarisability, in the gas", "formula": "H4InN2", "ligands": {"NH2": "amido"}, "about": "Each species is calculated as one molecule in vacuum, in its lowest form found. Molecules are chosen to fill series, and some have never been made.", "series": ["The ions of M(NH2)2, in the gas", "The ions of In(NH2)X, in the gas", "The ions of InX2, in the gas", "The ions of InH₂₋ₙ(NH2)ₙ, in the gas", "The ions of InMe₂₋ₙ(NH2)ₙ, in the gas", "The ions of InF₂₋ₙ(NH2)ₙ, in the gas", "The ions of InCl₂₋ₙ(NH2)ₙ, in the gas", "The ions of In(NH2)ₙ, in the gas"], "method": {"structure": "The lowest form found of the neutral, a doublet, from starts that the learned potential OrbMol-v2 proposed. It was relaxed in ωB97X-D3(BJ), in PySCF.", "cross_section": "The binary-encounter-Bethe (BEB) model of Kim and Rudd (Phys. Rev. A 50, 3954), a formula with no fitted constant, on the binding and kinetic energies of Hartree–Fock orbitals from PySCF 2.15.1. Those are in def2-TZVP. The level with the largest share (99%) of the orbital that ωB97X-D3(BJ)'s ion lacks is moved to ωB97M-V's vertical ionisation energy, as is any that lies above that, and the others keep Hartree–Fock's energies, which are often too deep. The rates depend strongly on those levels, so they're rougher than the peak. It's the total over all the ions that a collision gives, but leaves out excitation followed by autoionisation. Orbitals of like energies are listed together. Atoms beyond Ne have that basis uncontracted, and SBKJC core potentials, after Huo and Kim (Chem. Phys. Lett. 319, 576). Ionisation from those cores is left out.", "on_G₀W₀'s_levels": "The same sum, on ωB97X-D3(BJ)'s orbitals in that basis, with their binding energies from PySCF's G₀W₀ (density-fitted, by analytic continuation), and with no level moved. Each estimates a band of the photoelectron spectrum, without spin–orbit coupling, though beyond about 20 eV a real band often breaks up into satellites. Levels that DFT puts deeper than 40 eV only keep DFT's energies, and are marked so. A level's make-up is Löwdin's, in the free atoms' orbitals. Each spin has levels of its own, which only roughly stand for the ion's multiplets.", "dipole_and_polarisability": "ωB97M-V without its VV10 term, in PySCF, with all electrons in x2c-TZVPPall and diffuse functions. The polarisability is the electronic part alone, from the dipole in small static fields."}, "checks_against_measurements": ["On 13 measured peak cross sections of main-group molecules (etchants, CO2 and halides of Si, Ga, Ge and Sn), BEB on Hartree–Fock's levels is off by a mean of 1.54 Å² (20.6%), and it misses the limits that were set beforehand (20% in values, 50% in their differences, and 85% of those with the right sign). Its mean signed error is -9.8%, and its largest is 3.71 Å². Its differences between related molecules are 38% off, and 10 of the 11 that are clearly not zero have the right sign. On those 13, BEB on G₀W₀'s levels is off by 22.7%, and misses the limits too. On 7 more (alcohols, oxides of nitrogen and C2H2), which are too few to judge, the two are off by 12.5% and 20.6%, or 16.1% and 19.5% with a rough value for SiMe4.", "The rates, and the cross sections away from the peak, aren't checked.", "On 240 measured photoelectron bands up to 20 eV, of 50 small closed-shell molecules with no metal (matched in order), G₀W₀ is off by a mean of 0.24 eV (1.6%) and at most 1.0 eV, which passes the limit of 3% that was set beforehand. On 58 measured first bands of closed shells, many with heavy atoms, G₀W₀ is off by a mean of 0.15 eV (1.3%) and at most 0.5 eV, which passes the limit of 3% that was set beforehand. Radicals' aren't checked.", "On 16 measured polarisabilities (of hydrides, halides, three metallocenes and OsO4), ωB97M-V is off by a mean of 0.31 Å³ (3.6%), which passes the limit of 6% that was set beforehand, as do its trends. It had no case like this one, so this counts as unchecked."], "vertical_ionisation_energy_eV": {"ωB97M-V": 7.71, "PBE0-D3(BJ)": 7.65, "r²SCAN-D4": 7.65, "B2GP-PLYP-D3(BJ)": 7.62, "CCSD(T)": 7.58}, "Hartree–Fock_orbitals_[binding_eV,kinetic_eV,electrons]": [[8.1, 25.8, 1, "moved to the ionisation energy"], [10.0, 38.6, 2], [10.8, 39.3, 2], [12.6, 43.3, 1], [13.1, 44.7, 1], [14.5, 34.4, 1], [15.3, 33.7, 1], [16.6, 35.3, 4], [27.1, 110.8, 4], [27.6, 122.0, 6], [29.9, 59.8, 4], [97.1, 89.6, 6], [144.3, 59.7, 2], [422.3, 602.0, 4]], "BEB_cross_section_Å²": {"8 eV": 0.039, "10 eV": 0.328, "12 eV": 0.934, "15 eV": 2.01, "20 eV": 3.89, "30 eV": 6.42, "50 eV": 8.78, "70 eV": 9.36, "100 eV": 9.22, "200 eV": 7.58, "500 eV": 4.65, "1000 eV": 2.88}, "its_peak": {"eV": 78, "Å²": 9.4}, "BEB_rate_coefficient_for_Maxwellian_electrons_m³_per_s": {"kT = 2 eV": {"value": 4.9e-16, "with_the_methods'_highest_and_lowest_ionisation_energies": [4.9e-16, 5.2e-16]}, "kT = 3 eV": {"value": 3e-15, "with_the_methods'_highest_and_lowest_ionisation_energies": [3e-15, 3.1e-15]}, "kT = 5 eV": {"value": 1.6e-14, "with_the_methods'_highest_and_lowest_ionisation_energies": [1.6e-14, 1.6e-14]}, "kT = 10 eV": {"value": 7e-14, "with_the_methods'_highest_and_lowest_ionisation_energies": [7e-14, 7e-14]}}, "on_G₀W₀'s_levels": {"G₀W₀_levels_[binding_eV,kinetic_eV,electrons,make-up]": [[7.7, 30.4, 1, "34% In 5s, 33% N 2p"], [9.3, 39.7, 2, "86% N 2p"], [9.8, 40.0, 2, "84% N 2p"], [11.6, 45.6, 1, "74% N 2p"], [12.0, 46.8, 1, "75% N 2p"], [13.7, 34.0, 1, "60% N 2p, 30% In 5s"], [14.2, 33.3, 1, "57% N 2p, 34% In 5s"], [15.7, 36.3, 4, "64% N 2p, 32% H 1s"], [23.7, 112.0, 4, "85% In 4d"], [24.2, 120.5, 6, "99% In 4d"], [25.9, 57.4, 4, "55% N 2s, 24% H 1s"], [84.7, 89.8, 6, "100% In 4p", "DFT's"], [127.8, 60.5, 2, "99% In 4s", "DFT's"], [391.2, 601.5, 4, "100% N 1s", "DFT's"]], "BEB_cross_section_Å²": {"8 eV": 0.031, "10 eV": 0.416, "12 eV": 1.2, "15 eV": 2.47, "20 eV": 4.6, "30 eV": 7.47, "50 eV": 10.0, "70 eV": 10.6, "100 eV": 10.4, "200 eV": 8.5, "500 eV": 5.18, "1000 eV": 3.2}, "its_peak": {"eV": 76, "Å²": 10.6}, "BEB_rate_coefficient_for_Maxwellian_electrons_m³_per_s": {"kT = 2 eV": 6e-16, "kT = 3 eV": 3.6e-15, "kT = 5 eV": 1.9e-14, "kT = 10 eV": 8.1e-14}, "agreement": "Its first level, at 7.74 eV, is within 1% of ωB97M-V's vertical ionisation energy. Its peak is 13% above that on Hartree–Fock's levels, and its rate at kT = 3 eV is 22% above theirs."}, "in_ωB97M-V": {"dipole_moment_D": 0.9, "mean_polarisability_Å³": 10.0}, "atoms_in_ωB97X-D3(BJ)_Å": "In 0.000 0.000 0.000; N 0.721 1.533 -1.165; H 1.503 1.314 -1.768; H 0.948 2.377 -0.649; N -1.351 0.652 1.406; H -1.855 -0.063 1.915; H -2.027 1.322 1.055", "run_times": ["ωB97X-D3(BJ) relaxations of a neutral species, with its vibrations, and its single points in four functionals and with spin–orbit coupling, and its ions at that structure, its Hartree–Fock orbitals and its dipole in small fields, in PySCF (7 atoms): 293 s on 4 vCPUs (AMD EPYC).", "ωB97X-D3(BJ) single points of a neutral and its cation, with the neutral's Hartree–Fock orbitals and G0W0 levels, in PySCF (7 atoms): 45 s on 4 vCPUs (AMD EPYC)."]}